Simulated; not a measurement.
{"formula": "RhPdZnAl", "space_group": "P4mm", "property": "optical response and colour of a metal", "method": {"name": "r²SCAN", "program": "dft", "known_error": "In our tests on 21 metals, its reflectance near 633 nm missed the measured one by 4 percentage points in the median, but by 19 to 28 in copper, TiN and AuAl₂, and in an earlier test by 38 in VN."}, "notes": ["The spectrum is that of independent particles, without local fields or spin–orbit coupling. The free electrons' damping isn't calculated, but taken as 0.1 eV. The transitions between bands are smeared by 0.1 eV, and their lifetimes, which would smooth peaks and dips, are left out.", "A reflectance is a flat surface's at normal incidence, and the colour is that of its mirror reflection in daylight. They and ε are means over polarisations. The film is free-standing and has that mean ε, and the sunlight is AM1.5G. The sphere is far smaller than the wavelength, and a value for a range is a mean over photon energy.", "The lowest plasmon is taken as the first energy at which ε₁ rises through zero with an ε₂ under 2, or under 5 if that zero is sharp. The strongest peak of energy loss can lie far higher. Over 8 eV ε₁ often grazes zero, so the plasmon can be many eV wide, and another zero could have counted. Its energy hasn't been tested against measurement."], "structure": {"cell": {"a": 3.022, "c": 5.955}, "sites": [["Rh", "1a", 0, 0, 0], ["Pd", "1a", 0, 0, 0.4887], ["Zn", "1b", 0.5, 0.5, 0.7481], ["Al", "1b", 0.5, 0.5, 0.2322]], "relaxed_in": "r²SCAN", "starting_structure": "a calculated one from the Alexandria database"}, "values": {"unscreened_plasma_energy_of_free_electrons_eV": 5.54, "least_unscreened_plasma_energy_over_polarisations_eV": 4.75, "polarisation_of_plasmon_and_onset": "across c", "lowest_plasmon_eV": 18.67, "interband_onset_eV": null, "reflectance_percent": {"450 nm": 44, "550 nm": 50, "633 nm": 53, "650 nm": 53}, "permittivity_at_633_nm": {"ε1": -2.9, "ε2": 14}, "interband_ε2": {"0.5 eV": 37, "0.75 eV": 29, "1 eV": 24, "1.25 eV": 17, "1.5 eV": 17, "2 eV": 13, "3 eV": 9.2, "5 eV": 6.2}, "plasmonic_quality_−ε1/ε2_at_633_nm": 0.21, "colour_CIELAB": {"L*": 76, "a*": -1, "b*": 6, "C*": 6}, "sunlight_absorbed_by_an_opaque_piece_percent": 41, "daylight_through_a_10_nm_film_percent": 33, "width_of_hyperbolic_range_eV": 0.0, "absorption_of_a_small_sphere_in_water_um2_per_um3": {"400 to 700 nm": 22, "700 to 1350 nm": 7.0}, "mean_interband_ε2_from_800_to_2500_nm": 24}, "ground_state": {"method": "r²SCAN", "program": "dft", "energy_above_hull_meV_per_atom": 54, "magnetic_order": "none"}, "notes_on_the_results": {"notes": ["The free electrons' plasma energy is 5.54 eV (5.9 across c and 4.7 along c). The plasmon is given for light polarised across c, where the crystal conducts best. That polarisation's ε₁ first rises through zero at 3.36 eV, but with an ε₂ of 7.7 that is too damped to count as a plasmon. The lowest zero that is sharp, or has little loss, is the plasmon at 18.67 eV.", "Up to 8 eV, the mean ε₂ of the transitions between bands has a local peak of 8.0 at 5.8 eV. For light polarised across c, the ε₂ of the transitions between bands is already over 1 at 0.3 eV, the lowest energy that is looked at, so no onset is given. A clear window, in which it stays under 1 just above the plasmon, is looked for only where the plasmon lies under 5 eV.", "At 633 nm, depending on the polarisation, it reflects 54% across c and 49% along c, a contrast of 6 points by the unrounded values.", "The absorption of a small sphere of it in water has no strong, clear peak between 0.5 and 5 eV, but rises to 53 μm² per μm³ by 5 eV. The sphere's plasmon needs ε₁ near −3.5 and a small ε₂.", "From 2.63 eV to 3.35 eV, ε₁ is negative for one polarisation and positive for another, and that is the widest of several such stretches. But to count as hyperbolic it has to be larger in size than ε₂ in both, and no such range is 0.05 eV wide. Within that stretch it comes nearest at 2.92 eV, where ε is −1.7 + 9.2i across c and 2.3 + 9.8i along c."]}, "run_times": {"this_property": ["r²SCAN single point with independent-particle optics (4 atoms, 980 k-points, 245-point k-mesh for the optics, 54 bands, k·p interpolation between the k-points): 33 s on 4 vCPUs (AMD EPYC)."]}}